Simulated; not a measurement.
{"property": "hyperfine couplings of a paramagnetic defect, as ESR and ENDOR would see them", "host": "cubic BN", "formula": "BN", "defect": "O on a site of N next to an interstitial H", "symbol": "O_N–H_i", "charge": 1, "spin_S": "1/2", "method": "Every coupling is calculated by DFT, and not measured, in the plane-wave PAW program VASP 6.6.1 (a patched build), with the tensors as in Szász, Hornos, Marsman and Gali (Phys. Rev. B 88, 075202). Each is under its method's name: the screened hybrid HSE06; DD-PBE0, an unscreened hybrid with a share of 1/ε∞ = 0.224 of exact exchange (with ε∞ from r²SCAN in our DFT code); the meta-GGA r²SCAN; or the GGA PBEsol. With less exact exchange a trapped carrier tends to spread further. The cell has 216 sites, on r²SCAN's lattice from our DFT code, with the Γ point alone, a cutoff of 400 eV and the PAW files B, H, N and O. The starting structure and the spin came from an earlier search over sites, shapes and spins, in r²SCAN and HSE06 in our DFT code. HSE06 relaxed it at that spin, aiming at forces under 0.05 eV/Å. Each method was then made self-consistent at that one structure and spin, from HSE06's orbitals. The contact term includes VASP's perturbative term for the core's polarisation at B, N and O, which VASP finds with a GGA's potential in every method. The calculation is scalar-relativistic, with no spin–orbit coupling, and so has no g shift and no orbital term. It has no vibrations either. Nuclear spins, moments and abundances are from EasySpin's table, after Stone (IAEA INDC(NDS)-0658 and 0650).", "lab_check": "For nuclei other than transition-metal guests' own, the method passed its check against 73 measured couplings of 45 centres: HSE06's median error in a coupling's size was 7%, with 65 within 30%. DD-PBE0's was 7%, r²SCAN's 10% and PBEsol's 19%. HSE06's median error in 16 measured quadrupole couplings' sizes was 8%, and 58 of 71 centres had the point group of their source's model. Signs weren't checked, and many of the measured values were read from abstracts or from others' tables. Another 8 measured centres have no finished calculation.", "known_error": "In tests in HSE06 on a few centres, the largest coupling of the atom with the most spin changed by up to 7% in a cell twice as large (5 centres, in SiC, AlN, Si₃N₄ and HfO₂), by up to 3% with a higher cutoff and finer grids (9 centres), and by under 1% when relaxed further (10). In the first two of those tests, weaker couplings changed by up to 11% and 6%. All of those were at the Γ point. For five more centres in smaller cells of InGaZnO₄, In₂O₃ and ZnO, three of them at a mean-value point, the higher cutoff and finer grids changed none by over 4%. In narrower gaps the spin reaches further, and the errors are larger: for Se⁺ in Si, in PBEsol, 512 sites on a mesh changed the nearest Si's coupling by about 20%, and a weaker one by over a factor of two. Each PAW file was tested on a few small radicals or free ions, against all-electron X2C in PySCF in the same functional, with the coupling's operator by our own code. Each isotope below has VASP's error in a for the worst test with s-like spin, and for the worst with pure p or d spin, whose a comes from polarisation alone, where there was such a test. Those errors are percentages of the all-electron HSE06 value, and a positive one lies on the side away from zero. With p or d spin, much of r²SCAN's and PBEsol's difference from HSE06 in a is this error in the core's treatment, so b and the atoms' spins compare the functionals more fairly. The field gradients weren't tested in that way. Quadrupole couplings of B, Zn, Ga, Ge and In may be somewhat off. Searching 61 defects again, with three times the random moves, found a lower state at 7 of their 183 stable charges (4%).", "definitions": "Couplings are for H = S·A·I, with the state's whole spin S, and include the sign of the isotope's magnetic moment. The isotropic part a is the contact term. The axial part b is half of the dipolar principal value of largest size, so an axial tensor has a + 2b along its axis and a − b across it. At g = 2, 28.0 MHz splits a line by 1 mT. Vzz is the electric field gradient's principal value of largest size, and η is |Vxx − Vyy|/|Vzz|. In the methods other than HSE06, b and Vzz are from the principal values whose axes lie nearest to HSE06's. An atom's spin is the net spin, in electrons, of all the space that is nearer to it than to any other atom, so a vacancy's is shared among its neighbours. The parts by angular momentum are those within its PAW sphere, which misses much of a diffuse orbital and can take in some of a neighbour's. Places are in Å from the defect's middle. They and the axes are in the Cartesian frame of the primitive cell below. A small v is a vacancy.", "notes": ["In the search this charge was never the lowest, at any Fermi level in the gap, so it would be seen only out of equilibrium, as after light or irradiation."], "structure_in_HSE06": {"in_words": "One O lies 0.39 Å from a 4-fold site of N, with 1 H at 1.14 Å and 3 B at 1.58 Å. One H lies between the sites, with 1 O at 1.14 Å and 1 B at 1.22 Å. Those two atoms are 1.14 Å apart.", "atoms_as_element_x_y_z_spin": ["O 0.33 -0.33 -0.33 0.23", "H -0.33 0.33 0.33 0.29", "B -1.04 1.04 1.04 0.26", "B 1.10 -1.10 0.81 0.00", "B -0.81 -1.10 -1.10 0.00", "B 1.10 0.81 -1.10 0.00", "N -1.75 1.75 -0.08 0.04", "N -1.75 -0.08 1.75 0.04", "N 0.08 1.75 1.75 0.04"]}, "spin_on_all_atoms_by_element": {"HSE06": {"B": 0.34, "H": 0.29, "N": 0.14, "O": 0.23}, "DD-PBE0": {"B": 0.34, "H": 0.28, "N": 0.15, "O": 0.23}, "r²SCAN": {"B": 0.35, "H": 0.28, "N": 0.14, "O": 0.23}, "PBEsol": {"B": 0.36, "H": 0.26, "N": 0.17, "O": 0.21}}, "isotopes": {"¹H": {"I": "1/2", "γ/2π_MHz/T": 42.577, "natural_abundance_percent": 99.9885, "tests_on_radicals": {"with s-like spin": {"all_electron_a_in_HSE06_MHz": 1440, "VASP's_error_percent": {"HSE06": 0, "r²SCAN": 1, "PBEsol": 0}}}}, "¹⁷O": {"I": "5/2", "γ/2π_MHz/T": -5.774, "Q_barn": -0.0256, "natural_abundance_percent": 0.038, "tests_on_radicals": {"with s-like spin": {"all_electron_a_in_HSE06_MHz": -275, "VASP's_error_percent": {"HSE06": 3, "r²SCAN": 15, "PBEsol": 6}}, "with pure p spin": {"all_electron_a_in_HSE06_MHz": -58.8, "VASP's_error_percent": {"HSE06": 5, "r²SCAN": 69, "PBEsol": 19}}, "VASP's_error_in_b_in_HSE06_percent": 2}}, "¹¹B": {"I": "3/2", "γ/2π_MHz/T": 13.663, "Q_barn": 0.04059, "natural_abundance_percent": 80.1, "tests_on_radicals": {"with s-like spin": {"all_electron_a_in_HSE06_MHz": 375, "VASP's_error_percent": {"HSE06": 1, "r²SCAN": 2, "PBEsol": 4}}, "with pure p spin": {"all_electron_a_in_HSE06_MHz": -22.0, "VASP's_error_percent": {"HSE06": 99, "r²SCAN": -81, "PBEsol": 5}}, "VASP's_error_in_b_in_HSE06_percent": 2}}, "¹⁴N": {"I": "1", "γ/2π_MHz/T": 3.078, "Q_barn": 0.02044, "natural_abundance_percent": 99.632, "tests_on_radicals": {"with s-like spin": {"all_electron_a_in_HSE06_MHz": 127, "VASP's_error_percent": {"HSE06": 2, "r²SCAN": 13, "PBEsol": 5}}, "with pure p spin": {"all_electron_a_in_HSE06_MHz": 26.2, "VASP's_error_percent": {"HSE06": 6, "r²SCAN": 67, "PBEsol": 22}}, "VASP's_error_in_b_in_HSE06_percent": 3}}}, "about_the_shells": "No symmetry was imposed on the runs. The approximate point group has those of the crystal's operations that keep the nearby atoms within 0.07 Å (0.2 Å in a flexible network, if its bonds match), and the main spins and their couplings within 15%, in HSE06 or on a mesh if one was run. Spins and tensors are averaged over it, since the supercell and its k-point often have less symmetry than the defect. Where they split like nuclei by more than that, the group found is too low. A shell is the nuclei of one element that lie about as far from the defect's middle and whose principal values match within about 5% of the largest, by symmetry or by chance. Its values are their mean, and its place, neighbours and axis are those of one of them. Only the defect's own atoms, those with the most spin and the most strongly coupled are given, and none that lies nearly as close to the defect's image in the next cell. The values are for one frozen structure, whose spin can be gathered on fewer atoms than ESR finds. A real centre that hops or tunnels between like distortions shows their average, and one on another of the host's sites may differ.", "approximate_point_group": "C3v", "shells": [{"nucleus": "¹H", "count": 1, "role": "the defect's own and the one with the most spin in HSE06", "place_Å": "-0.33 0.33 0.33", "neighbours": "1 O at 1.14 Å and 1 B at 1.22 Å", "spin_on_each_atom": {"HSE06": 0.287, "DD-PBE0": 0.285, "r²SCAN": 0.281, "PBEsol": 0.264}, "spin_in_its_sphere_in_HSE06": {"s": 0.108, "p": 0.043}, "isotropic_a_MHz": {"HSE06": 431, "DD-PBE0": 429, "r²SCAN": 439, "PBEsol": 393}, "axial_b_MHz": {"HSE06": 53.0, "DD-PBE0": 52.6, "r²SCAN": 54.1, "PBEsol": 47.6}, "principal_values_in_HSE06_MHz": [537, 378, 378], "axis_of_b_in_HSE06": "0.58 -0.58 -0.58"}, {"nucleus": "¹⁷O", "count": 1, "role": "the defect's own", "place_Å": "0.33 -0.33 -0.33", "from_the_nearest_atom_with_the_most_spin_Å": 1.14, "neighbours": "1 H at 1.14 Å and 3 B at 1.58 Å", "spin_on_each_atom": {"HSE06": 0.229, "DD-PBE0": 0.228, "r²SCAN": 0.229, "PBEsol": 0.208}, "spin_in_its_sphere_in_HSE06": {"s": 0.02, "p": 0.193}, "isotropic_a_MHz": {"HSE06": -181, "DD-PBE0": -179, "r²SCAN": -182, "PBEsol": -163}, "core's_part_of_a_in_HSE06_MHz": 34.4, "axial_b_MHz": {"HSE06": -42.7, "DD-PBE0": -42.5, "r²SCAN": -42.8, "PBEsol": -38.4}, "principal_values_in_HSE06_MHz": [-266, -138, -138], "axis_of_b_in_HSE06": "0.58 -0.58 -0.58", "quadrupole_coupling_eQVzz/h_MHz": {"HSE06": 2.36, "DD-PBE0": 2.35, "r²SCAN": 2.21, "PBEsol": 2.33}, "η_in_HSE06": 0.0}, {"nucleus": "¹¹B", "count": 1, "place_Å": "-1.04 1.04 1.04", "from_the_nearest_atom_with_the_most_spin_Å": 1.22, "neighbours": "1 H at 1.22 Å and 3 N at 1.51 Å", "spin_on_each_atom": {"HSE06": 0.262, "DD-PBE0": 0.262, "r²SCAN": 0.265, "PBEsol": 0.254}, "spin_in_its_sphere_in_HSE06": {"s": 0.025, "p": 0.291}, "isotropic_a_MHz": {"HSE06": 65.2, "DD-PBE0": 63.9, "r²SCAN": 93.5, "PBEsol": 42.5}, "core's_part_of_a_in_HSE06_MHz": -54.1, "axial_b_MHz": {"HSE06": 41.1, "DD-PBE0": 41.0, "r²SCAN": 42.5, "PBEsol": 38.6}, "principal_values_in_HSE06_MHz": [147, 24.2, 24.2], "axis_of_b_in_HSE06": "0.58 -0.58 -0.58", "quadrupole_coupling_eQVzz/h_MHz": {"HSE06": 0.26, "DD-PBE0": 0.24, "r²SCAN": 0.11, "PBEsol": 0.08}, "η_in_HSE06": 0.0}, {"nucleus": "¹¹B", "count": 3, "place_Å": "-2.65 0.82 2.65", "from_the_nearest_atom_with_the_most_spin_Å": 3.32, "neighbours": "4 N at 1.54 to 1.57 Å", "spin_on_each_atom": {"HSE06": 0.016, "DD-PBE0": 0.017, "r²SCAN": 0.017, "PBEsol": 0.019}, "spin_in_its_sphere_in_HSE06": {"s": 0.003, "p": 0.008}, "isotropic_a_MHz": {"HSE06": 14.6, "DD-PBE0": 14.7, "r²SCAN": 15.7, "PBEsol": 15.2}, "core's_part_of_a_in_HSE06_MHz": -1.02, "axial_b_MHz": {"HSE06": 1.89, "DD-PBE0": 1.9, "r²SCAN": 1.95, "PBEsol": 1.96}, "principal_values_in_HSE06_MHz": [18.4, 13.1, 12.3], "axis_of_b_in_HSE06": "-0.58 0.58 0.58", "quadrupole_coupling_eQVzz/h_MHz": {"HSE06": -0.31, "DD-PBE0": -0.31, "r²SCAN": -0.32, "PBEsol": -0.31}, "η_in_HSE06": 0.79}, {"nucleus": "¹⁴N", "count": 3, "place_Å": "-1.75 -0.08 1.75", "from_the_nearest_atom_with_the_most_spin_Å": 2.05, "neighbours": "4 B at 1.51 to 1.57 Å", "spin_on_each_atom": {"HSE06": 0.037, "DD-PBE0": 0.037, "r²SCAN": 0.036, "PBEsol": 0.041}, "spin_in_its_sphere_in_HSE06": {"s": 0.001, "p": 0.022}, "isotropic_a_MHz": {"HSE06": 2.44, "DD-PBE0": 2.26, "r²SCAN": 3.98, "PBEsol": 0.57}, "core's_part_of_a_in_HSE06_MHz": -1.92, "axial_b_MHz": {"HSE06": 2.78, "DD-PBE0": 2.79, "r²SCAN": 2.89, "PBEsol": 2.85}, "principal_values_in_HSE06_MHz": [8.0, -0.44, -0.25], "axis_of_b_in_HSE06": "0.70 -0.13 -0.70", "quadrupole_coupling_eQVzz/h_MHz": {"HSE06": 0.62, "DD-PBE0": 0.62, "r²SCAN": 0.63, "PBEsol": 0.56}, "η_in_HSE06": 0.2}, {"nucleus": "¹¹B", "count": 6, "place_Å": "-2.61 0.80 -0.99", "from_the_nearest_atom_with_the_most_spin_Å": 2.68, "neighbours": "4 N at 1.55 to 1.59 Å", "spin_on_each_atom": {"HSE06": 0.003, "DD-PBE0": 0.003, "r²SCAN": 0.003, "PBEsol": 0.004}, "spin_in_its_sphere_in_HSE06": {"s": 0.001, "p": 0.001}, "isotropic_a_MHz": {"HSE06": 2.54, "DD-PBE0": 2.56, "r²SCAN": 2.95, "PBEsol": 2.7}, "core's_part_of_a_in_HSE06_MHz": -0.18, "axial_b_MHz": {"HSE06": 1.08, "DD-PBE0": 1.07, "r²SCAN": 1.08, "PBEsol": 1.02}, "principal_values_in_HSE06_MHz": [4.69, 1.53, 1.4], "axis_of_b_in_HSE06": "0.82 0.09 0.56", "quadrupole_coupling_eQVzz/h_MHz": {"HSE06": -0.28, "DD-PBE0": -0.28, "r²SCAN": -0.29, "PBEsol": -0.27}, "η_in_HSE06": 0.78}, {"nucleus": "¹⁴N", "count": 3, "place_Å": "0.10 3.52 3.52", "from_the_nearest_atom_with_the_most_spin_Å": 4.54, "neighbours": "4 B at 1.54 to 1.57 Å", "spin_on_each_atom": {"HSE06": 0.008, "DD-PBE0": 0.008, "r²SCAN": 0.009, "PBEsol": 0.009}, "spin_in_its_sphere_in_HSE06": {"s": 0.001, "p": 0.005}, "isotropic_a_MHz": {"HSE06": 3.5, "DD-PBE0": 3.52, "r²SCAN": 3.98, "PBEsol": 4.06}, "core's_part_of_a_in_HSE06_MHz": -0.35, "axial_b_MHz": {"HSE06": 0.49, "DD-PBE0": 0.49, "r²SCAN": 0.52, "PBEsol": 0.54}, "principal_values_in_HSE06_MHz": [4.48, 3.03, 3.0], "axis_of_b_in_HSE06": "0.24 0.69 0.69", "quadrupole_coupling_eQVzz/h_MHz": {"HSE06": -0.19, "DD-PBE0": -0.18, "r²SCAN": -0.18, "PBEsol": -0.17}, "η_in_HSE06": 0.43}, {"nucleus": "¹⁴N", "count": 3, "place_Å": "0.12 -1.95 -1.95", "from_the_nearest_atom_with_the_most_spin_Å": 3.26, "neighbours": "4 B at 1.52 to 1.58 Å", "spin_on_each_atom": {"HSE06": 0.003, "DD-PBE0": 0.003, "r²SCAN": 0.003, "PBEsol": 0.003}, "spin_in_its_sphere_in_HSE06": {"p": 0.001}, "isotropic_a_MHz": {"HSE06": 0.55, "DD-PBE0": 0.56, "r²SCAN": 0.62, "PBEsol": 0.46}, "core's_part_of_a_in_HSE06_MHz": -0.09, "axial_b_MHz": {"HSE06": 0.28, "DD-PBE0": 0.28, "r²SCAN": 0.28, "PBEsol": 0.28}, "principal_values_in_HSE06_MHz": [1.1, 0.28, 0.27], "axis_of_b_in_HSE06": "0.09 0.70 0.70", "quadrupole_coupling_eQVzz/h_MHz": {"HSE06": -0.44, "DD-PBE0": -0.44, "r²SCAN": -0.44, "PBEsol": -0.43}, "η_in_HSE06": 0.59}], "agreement_between_methods": {"about": "Each is against HSE06. The overlap is 1 − Σ|s − s′|/Σ(|s| + |s′|) over all atoms, and is 1 where their spins are the same. The counts and the mean are over the shells above that have a principal value of 5 MHz or more in HSE06, and the mean is of the changes' sizes, in the principal value whose axis lies nearest to that of HSE06's largest. DD-PBE0 has nearly HSE06's share of exact exchange in this host, so their agreement is little test.", "DD-PBE0": {"overlap_of_the_atoms'_spins": 1.0, "shells_with_the_same_sign_of_a": "5 of 5", "same_strongest_shell": true, "mean_change_in_the_largest_principal_value_percent": 1}, "r²SCAN": {"overlap_of_the_atoms'_spins": 0.99, "shells_with_the_same_sign_of_a": "5 of 5", "same_strongest_shell": true, "mean_change_in_the_largest_principal_value_percent": 10}, "PBEsol": {"overlap_of_the_atoms'_spins": 0.95, "shells_with_the_same_sign_of_a": "5 of 5", "same_strongest_shell": true, "mean_change_in_the_largest_principal_value_percent": 13}}, "host_crystal": {"space_group": "F-43m", "primitive_cell_Å": ["1.8049 -1.8049 0.0000", "-1.8049 0.0000 -1.8049", "1.8049 1.8049 0.0000"], "supercell_matrix": [[-3, 0, 3], [-3, 0, -3], [-3, -6, -3]], "nearest_image_Å": 10.8}, "run_times": ["a rough start in PBEsol or PBEsol+U, an HSE06 relaxation, and the couplings in HSE06 and then in the three other methods, in VASP (217 atoms): 2,953 s on 16 vCPUs (AMD EPYC)."]}